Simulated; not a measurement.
{"material": "Au₂Al with Ag on 5 of 16 Au sites and Zn on 4 of 8 Al sites", "family": "alloyed compounds of solder joints and wire bonds", "design": {"compound": "Au2Al", "pad_additive": "Ag", "pad_percent": 30, "solder_additive": "Zn", "solder_percent": 50}, "formula": "Au11Ag5Al4Zn4", "started_from": "a structure of the plain compound from a list of calculated crystals, which a learned potential may have relaxed", "space_group_of_that_start": "Pnma", "method": "r²SCAN, at 0 K, with the cell and atoms relaxed and without spin–orbit coupling", "check_against_measurements": {"summary": "For plain compounds the change of volume passed its check against diffraction, where differences between two missed by 1.6 percentage points (root mean square, 106 crystals), or 2.1 for those of Fe and Co (19). So did an additive's effect on it in alloys without Fe or Co, missing by 0.8 in 10 series. The heat was compared with calorimetry on 52 crystals, and on 11 additions, whose effects it missed by 3.7 kJ for each mole of atoms, against a bar of 2.5, and the energy above rivals is unchecked.", "properties": {"change of volume": {"bar": "missed, with an error in an additive's effect of 1.01 percentage points in alloys with Fe or Co, the only ones that missed, against a bar of 1 and 1.7 for predicting no change", "least_change_taken_as_resolved": "2.2 percentage points"}, "heat of reaction": {"bar": "missed, with an error in a change of 11 kJ for each mole of atoms, against a bar of 8 and 27 for predicting no change", "least_change_taken_as_resolved": "11.1 kJ/mol of atoms"}}}, "warnings": "The compound is in the lowest of the ordered structures that were tried, which isn't always the one that is known, and it may form only when hot or under pressure. Most measured compounds of Cu, Ni, Fe and Co give out more heat than is calculated, so a positive heat needn't mean that one doesn't form. The rivals are the elements and a list of binary compounds, calculated in the same way, with no solid solutions or ternary compounds. Phonons aren't tested.", "volume_change_on_forming_from_the_solid_elements_percent": -2.02, "heat_of_formation_kJ_per_mole_of_atoms": -21.33, "energy_above_its_rivals_kJ_per_mole_of_atoms": 0.52, "rivals_lowest_mixture_by_shares_of_the_atoms": {"Ag": 0.208, "Au2Al": 0.375, "AuAl": 0.083, "AuZn": 0.333}, "largest_move_of_an_atom_on_relaxing_angstrom": 0.13, "largest_strain_of_the_cells_shape_percent": 5.3, "passes_the_test_of_stability": true, "test_of_stability": "On relaxing, no atom moves by over 0.6 Å and the cell's shape strains by at most 12%. The crystal also lies at most 5 kJ for each mole of atoms above its rivals, or, if the compound without additives already lies above its own rivals, at most 5 kJ more than that.", "volume_cubic_angstrom_per_atom": 16.36, "density_g_per_cm3": 13.006, "structure_before_relaxing": {"cell_angstrom": [[6.4747, 0.0, 0.0], [3.2374, 6.8359, 0.0], [3.2374, 0.0, 8.9281]], "symbols": ["Al", "Al", "Al", "Zn", "Au", "Au", "Au", "Au", "Au", "Ag", "Au", "Ag", "Zn", "Al", "Zn", "Zn", "Ag", "Au", "Ag", "Au", "Ag", "Au", "Au", "Au"], "fractional_positions": [[0.05098, 0.3688, 0.27924], [0.44902, 0.6312, 0.72076], [0.66978, 0.1312, 0.77924], [0.83022, 0.8688, 0.22076], [0.4886, 0.8491, 0.92369], [0.72593, 0.41441, 0.88374], [0.77407, 0.58559, 0.11626], [0.89034, 0.08559, 0.38374], [0.9123, 0.3491, 0.57631], [0.5877, 0.6509, 0.42369], [0.60966, 0.91441, 0.61626], [0.0114, 0.1509, 0.07631], [0.55098, 0.3688, 0.27924], [0.94902, 0.6312, 0.72076], [0.16978, 0.1312, 0.77924], [0.33022, 0.8688, 0.22076], [0.9886, 0.8491, 0.92369], [0.22593, 0.41441, 0.88374], [0.27407, 0.58559, 0.11626], [0.39034, 0.08559, 0.38374], [0.4123, 0.3491, 0.57631], [0.0877, 0.6509, 0.42369], [0.10966, 0.91441, 0.61626], [0.5114, 0.1509, 0.07631]]}, "structure_after_relaxing": {"cell_angstrom": [[6.116, -0.0014, 0.0095], [3.0569, 6.8922, -0.0056], [3.0682, -0.0135, 9.3185]], "symbols": ["Al", "Al", "Al", "Zn", "Au", "Au", "Au", "Au", "Au", "Ag", "Au", "Ag", "Zn", "Al", "Zn", "Zn", "Ag", "Au", "Ag", "Au", "Ag", "Au", "Au", "Au"], "fractional_positions": [[0.05586, 0.3699, 0.28773], [0.45028, 0.63815, 0.72701], [0.66223, 0.13472, 0.78757], [0.82689, 0.87236, 0.22352], [0.49847, 0.84478, 0.91849], [0.73467, 0.40979, 0.88863], [0.78605, 0.57765, 0.12307], [0.89337, 0.09299, 0.38238], [0.8928, 0.35715, 0.58114], [0.57612, 0.65513, 0.42641], [0.61733, 0.91726, 0.61053], [0.01486, 0.14893, 0.0769], [0.54738, 0.36408, 0.27646], [0.94956, 0.62617, 0.70849], [0.17362, 0.1243, 0.78272], [0.33955, 0.86626, 0.21346], [0.97971, 0.85018, 0.92842], [0.21971, 0.42345, 0.87582], [0.27688, 0.59078, 0.10302], [0.38306, 0.08263, 0.39019], [0.4143, 0.3436, 0.57441], [0.0997, 0.64531, 0.41282], [0.10587, 0.90722, 0.6218], [0.50175, 0.15718, 0.07901]]}, "additives_sites": "One ordered arrangement, the lowest that the learned potential PET-MAD found on relaxing candidates. It also gave the starting volume.", "run_times": ["search of arrangements with the learned potential PET-MAD (24 atoms): 153 s on 16 vCPUs (AMD EPYC).", "r²SCAN relaxation of the cell (24 atoms): 593 s on 16 vCPUs (Intel Xeon).", "r²SCAN relaxation of the cell (24 atoms): 667 s on 60 vCPUs (Intel Xeon).", "r²SCAN bands in the DFT code (24 atoms): 109 s on 60 vCPUs (Intel Xeon)."]}